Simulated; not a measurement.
{"property": "capture of carriers at a defect's level", "host": "4H-SiC", "formula": "SiC", "space_group": "P6_3mc", "defect": "As on a site of Si next to Si on a site of C", "symbol": "As_Si–Si_C", "level": "(0/-1)", "lies_on": "the hexagonal site of C and the quasi-cubic site of Si", "series": ["Capture at the levels of As_Si–Si_C in 4H-SiC", "Capture at the (0/-1) level of As_Si in 4H-SiC, alone and with a neighbouring defect", "Capture at the (0/-1) level of Si_C in 4H-SiC, alone and with a neighbouring defect"], "method": "Every value is calculated by DFT, and not measured, in our plane-wave PAW DFT code. Each is under its method's name: the screened hybrid HSE06; DD-r²SCAN, which is r²SCAN with a share of 1/ε∞ = 0.151 of unscreened exact exchange; the middle-range hybrid HISS; or plain r²SCAN, whose gap is too narrow. The cell has 160 sites, on r²SCAN's lattice, with a shifted 2×2×2 k-mesh and smooth cutoffs centred on 390 eV (HSE06, DD-r²SCAN, HISS and r²SCAN). Each charge's start came from a search of many sites, shapes and spins in r²SCAN and HSE06, on an earlier build. HSE06 relaxed those starts. To find two states that a downhill path joins, one charge's structure is then given the other charge and relaxed. Each method relaxed both states at those spins, and followed each along the line through the minima, with closed shells kept unpolarised. Lower electronic states were searched for at both minima's structures, and not at the other points. The points take a looser SCF tolerance than the default, which moved a test's energy by under 0.2 meV. Where the carrier leaves its orbital on the defect, the difference of the two curves is extended as a straight line. Levels have Kumagai and Oba's correction (Phys. Rev. B 89, 195205), and count from that method's own band edges. The ions beyond the cell are added, as a second vibration that a point charge displaces, to the relaxation energies, Huang–Rhys factors, light, barriers and cross-sections. Cross-sections follow Alkauskas, Yan and Van de Walle (Phys. Rev. B 90, 075202), on each method's anharmonic curves. All take HSE06's electron–phonon coupling with the bands within 26 meV of the edge, uncorrected for the cell's charge, and a point charge's Sommerfeld factor at HSE06's harmonic mean mass. That analysis is by our own code. There is no spin–orbit coupling, dispersion term, vibrational entropy or narrowing of the gap by vibrations.", "lab_check": {"result": "This kind missed most of the marks that were set before it was compared with measurements. Only its levels passed. The figures are HSE06's, mostly for Si, Ge and GaN, and no gate oxide or silicon nitride was checked.", "levels": "Passed in HSE06 and DD-r²SCAN, and missed in the other two. 55 of 57 were found, and missed by 0.13 eV on average (10% of the gap), and by up to 0.67. DD-r²SCAN's missed by 0.13, HISS's by 0.18 and r²SCAN's by 0.28. Differences within a host missed by 0.14 eV, which is 90% of their mean size, though those over 0.2 eV had the right sign in 93% of pairs. The only three in oxides (Ga₂O₃ and ZnO) were all about 0.4 eV too shallow (34 to 71% of their depth). HSE06's gaps of GaN and AlN are 8% too narrow, and the other hybrids' 5 to 16% too wide. Oxides' gaps may be further off.", "relaxation_energies": "Missed. 20 were too large by 0.17 eV on average (53% of the measured mean), as an offset and not a factor, and the other hybrids' were larger still. In GaN about 0.07 eV of that comes from how the measured ones are defined. Changes within a host were good to 28%, and those over 0.1 eV had the right sign in 96% of pairs. Ten phonon energies were 37% too low, largely as they leave out the ions beyond the cell.", "light": "Missed. All 16 energies were too low, by 0.45 eV on average (17%; DD-r²SCAN's missed by 12% and HISS's by 11%) and by up to 1.3 in ZnO, though changes over 0.2 eV within a host all had the right sign. Ten widths in GaN were within 11% on average, but their order was unreliable.", "cross_sections": "Missed badly. 30 of 44 got a value. The 16 that release under three times their relaxation energy were off by a median factor of 10, and by up to 10⁵. The other 14 were off by a median factor of about 6,000, and by up to 10¹⁰ or more, nearly all too low, as were all 7 at attractive centres.", "barriers": "Missed. The cross-sections' own had a value for only 11, which missed by 0.02 eV on average, or as much as their size. Of the 16 classical barriers on the curves, 8 were under 0.1 eV, and the rest were 0.12 to 2.3 eV. So a high barrier or a small cross-section here doesn't show that the real capture is slow."}, "known_error": "A random sample, of 69 levels of 25 defects, was repeated in HSE06 in a cell about twice as large, at one k-point. In gaps over 2 eV the levels moved by 0.3% of the gap on average, the relaxation energies by 1.5% of their mean and the barriers by 5% of theirs. In narrower gaps those were 1.3%, 7% and 27%, the last mostly in a few cases. Cross-sections typically moved under twofold, but at worst by over 10⁵ (in Ge). By the later, fuller set of those repeats, about one in nine distances between the minima, and one in seven Huang–Rhys factors, moved by 10% or more. Searching 26 crossings in all coordinates changed their barriers by about 20% of their mean, and lowered 5 by over 0.1 eV. In a small cell, VASP's HSE06 repeated 172 sums of the two relaxation energies to 0.3% of their mean in the wider gaps, and to 0.5% in the narrower. In one more it ended in another electronic state, and was 55% higher. A barrier that rests on an extended curve is rough. Searching 61 defects again, with three times the random moves, found a lower state at 7 of their 183 stable charges (4%).", "definitions": "Q is the mass-weighted distance along the straight line from the higher charge's minimum (x = 0) to the lower's (x = 1). A charge's relaxation energy is its energy at the other's structure above its own minimum. Its phonon energy is from the cell's curvature along Q about that minimum, and its Huang–Rhys factor counts the phonons in its relaxation. A barrier on the curves is the least classical energy at which the two states meet, with the carrier at its band's edge. Tunnelling or a crossing off the line can make a real activation energy far lower, and a repulsive centre's field adds to it. Marcus's is (released − λ)²/4λ, for the mean relaxation energy λ, where the two are within twofold. A capture is inverted if it releases more than the final charge's relaxation energy. Light's energies are vertical ones, between the level and that band's edge. They're given where they lie in the gap and both charges keep the carrier on the defect, and don't show that it glows. A width is at half height, for a Gaussian. It takes one vibration along the line for all those in the cell, and so is narrower than they would give wherever soft and stiff ones both take part. A cross-section is for direct capture by many phonons alone, into one final structure, and is the coefficient over √(3kT/m), with the density-of-states mass. It leaves out capture through excited or hydrogen-like states, other vibrations, Auger capture and light, so a real one can be far larger. The carrier is taken to be in its band, though many oxides trap holes by themselves. A host's atom between the sites, with an empty site beside it, has sometimes just swung aside by about 1 Å, with its bonds whole. A small v is a vacancy.", "notes_with_values_in_HSE06_unless_they_name_another_method": ["Some of these results are doubtful; see the notes after them."], "band_gap_eV": {"HSE06": 3.14, "DD-r²SCAN": 3.5, "HISS": 3.68, "r²SCAN": 2.61}, "level_above_valence_band_eV": {"HSE06": 3.08, "DD-r²SCAN": 3.27, "HISS": 3.54, "r²SCAN": 2.64}, "distance_between_the_minima_u½Å": {"HSE06": 1.69, "DD-r²SCAN": 1.6, "HISS": 1.61, "r²SCAN": 1.69}, "longest_move_of_an_atom_Å": {"HSE06": 0.15, "DD-r²SCAN": 0.14, "HISS": 0.14, "r²SCAN": 0.15}, "part_of_each_relaxation_energy_from_ions_beyond_the_cell_eV": 0.09, "states": [{"charge": 0, "net_spin_μB": 1, "structure_in_HSE06": "One Si lies on a 4-fold site of C, with 3 Si at 2.16 to 2.18 Å and 1 As at 2.21 Å. One As lies 0.40 Å from a 4-fold site of Si, with 3 C at 1.97 to 1.98 Å and 1 Si at 2.21 Å. Those two atoms are 2.21 Å apart.", "relaxation_energy_eV": {"HSE06": 0.48, "DD-r²SCAN": 0.49, "HISS": 0.53, "r²SCAN": 0.43}, "phonon_energy_meV": {"HSE06": 30, "DD-r²SCAN": 34, "HISS": 36, "r²SCAN": 29}, "Huang_Rhys_factor": {"HSE06": 14.0, "DD-r²SCAN": 12.0, "HISS": 13.0, "r²SCAN": 12.0}}, {"charge": -1, "net_spin_μB": 0, "structure_in_HSE06": "One Si lies on a 4-fold site of C, with 3 Si at 2.18 to 2.19 Å and 1 As at 2.23 Å. One As lies 0.55 Å from a 4-fold site of Si, with 3 C at 2.06 Å and 1 Si at 2.23 Å. Those two atoms are 2.23 Å apart.", "relaxation_energy_eV": {"HSE06": 0.39, "DD-r²SCAN": 0.41, "HISS": 0.45, "r²SCAN": 0.32}, "phonon_energy_meV": {"HSE06": 36, "DD-r²SCAN": 38, "HISS": 40, "r²SCAN": 33}, "Huang_Rhys_factor": {"HSE06": 9.1, "DD-r²SCAN": 9.4, "HISS": 9.9, "r²SCAN": 7.9}}], "electron_capture": {"reaction": "As_Si–Si_C(0) + e⁻ → As_Si–Si_C(-1)", "centre": "neutral", "energy_released_eV": {"HSE06": 0.06, "DD-r²SCAN": 0.23, "HISS": 0.14, "r²SCAN": -0.03}, "barrier_on_the_curves_eV": {"HSE06": 0.08, "DD-r²SCAN": 0.03, "HISS": 0.07}, "Marcus's_barrier_eV": {"HSE06": 0.08, "DD-r²SCAN": 0.03, "HISS": 0.06, "r²SCAN": 0.11}, "absorbed_light_that_frees_the_carrier_eV": {"HSE06": 0.54, "DD-r²SCAN": 0.72, "HISS": 0.67, "r²SCAN": 0.4}, "direct_multiphonon_cross_section_at_300_K_cm²": {"HSE06": 2.2e-15, "DD-r²SCAN": 3.2e-14, "HISS": 4.6e-15, "r²SCAN": 4.7e-16}, "its_range_among_the_hybrids_in_decades": 1.2, "in_HSE06": {"coupling_eV_per_u½Å": 0.13, "coupling_taken_at": "As_Si–Si_C(-1)", "Sommerfeld_factor_at_300_K": 1.0, "coefficient_at_300_K_cm³_per_s": 4.4e-08, "cross_section_cm²": {"150 K": 9.2e-16, "450 K": 3.2e-15}, "its_activation_energy_near_300_K_eV": 0.03}}, "hole_capture": {"reaction": "As_Si–Si_C(-1) + h⁺ → As_Si–Si_C(0)", "centre": "attractive", "energy_released_eV": {"HSE06": 3.08, "DD-r²SCAN": 3.27, "HISS": 3.54, "r²SCAN": 2.64}, "barrier_rests_on_an_extended_curve_in": "r²SCAN", "barrier_on_the_curves_eV": {"HSE06": "over 2.5", "DD-r²SCAN": "over 2.5", "HISS": "over 2.5", "r²SCAN": "over 2.5"}, "Marcus's_barrier_eV": {"HSE06": "over 2.5", "DD-r²SCAN": "over 2.5", "HISS": "over 2.5", "r²SCAN": "over 2.5"}, "emitted_light_eV": {"HSE06": 2.6, "DD-r²SCAN": 2.78, "HISS": 3.01, "r²SCAN": 2.21}, "its_width_at_0_K_eV": {"HSE06": 0.37, "DD-r²SCAN": 0.37, "HISS": 0.39, "r²SCAN": 0.35}, "doubts_on_the_cross_section": "In HSE06 the capture releases over three times its relaxation energy, where one vibration gives far too little, and other routes usually take over. An attractive centre often captures much faster through its hydrogen-like states.", "direct_multiphonon_cross_section_at_300_K_cm²": {"HSE06": "under 1e-24", "DD-r²SCAN": "under 1e-24", "HISS": "under 1e-24", "r²SCAN": "under 1e-24"}, "in_HSE06": {"coupling_eV_per_u½Å": 0.025, "coupling_taken_at": "As_Si–Si_C(0)", "Sommerfeld_factor_at_300_K": 13.0}}, "agreement_between_methods": {"the_level_lies": {"in the gap's upper half": "HSE06, DD-r²SCAN and HISS", "outside the gap": "r²SCAN"}, "the_lower_barrier_on_the_curves_is": {"the electron's": "HSE06, DD-r²SCAN, HISS and r²SCAN"}, "the_electron's_capture_is": {"not inverted": "HSE06, DD-r²SCAN, HISS and r²SCAN"}, "the_hole's_capture_is": {"inverted": "HSE06, DD-r²SCAN, HISS and r²SCAN"}, "range_of_λ_among_the_hybrids_as_percent_of_its_mean": 13}, "atoms_in_HSE06": {"orbital_that_takes_the_carrier": "By Löwdin's projections at x = 0.5 and one k-point, which can make like atoms differ, it has 18% on As1 (mostly s), 14% on C3 (mostly p), 12% on C1 (mostly p) and 12% on C2 (mostly p), and 10% on the half of the atoms that is furthest from the defect.", "bonds_and_near_distances_that_change_most_Å_from_0_to_-1": ["C1–As1 1.973 → 2.061", "C2–As1 1.974 → 2.059", "C3–As1 1.976 → 2.056", "Si6–C1 1.875 → 1.831", "Si7–C2 1.877 → 1.835", "C3–Si5 1.866 → 1.826"], "columns": "atom | place at x = 0, in Å from the defect's middle | move to x = 1, in Å | moments at x = 0 and 1, in μB | Bader charges likewise", "nearest_atoms": ["Si1 | 0.00 -1.04 -0.37 | 0.00 0.12 0.04 | 0.00 0.00 | 1.79 1.77", "As1 | 0.00 1.04 0.37 | 0.00 0.14 0.05 | 0.17 0.00 | 0.35 0.14", "C1 | -1.68 1.64 -0.46 | -0.09 0.02 -0.06 | 0.10 0.00 | -2.43 -2.54", "C2 | 1.68 1.65 -0.46 | 0.09 0.01 -0.05 | 0.09 0.00 | -2.42 -2.54", "C3 | 0.00 0.66 2.31 | 0.00 -0.05 0.09 | 0.10 0.00 | -2.44 -2.57", "Si2 | 1.75 -2.09 0.34 | -0.02 0.03 -0.01 | 0.00 0.00 | 2.67 2.65", "Si3 | -1.76 -2.10 0.33 | 0.02 0.03 -0.01 | 0.00 0.00 | 2.67 2.64", "Si4 | 0.00 -1.09 -2.55 | 0.00 0.02 0.03 | 0.00 0.00 | 2.65 2.62", "Si5 | 1.56 -0.24 2.80 | 0.00 -0.01 0.01 | 0.02 0.00 | 2.87 2.88", "Si6 | -1.56 1.57 -2.33 | -0.02 0.00 -0.01 | 0.03 0.00 | 2.86 2.87", "Si7 | 1.56 1.57 -2.33 | 0.01 0.00 -0.01 | 0.02 0.00 | 2.86 2.87"], "Bader_electrons_on_no_atom_in_the_whole_cell": [2.84, 2.79]}, "curves_in_HSE06": {"columns": "x | Q in u½Å | the cell's energy in eV above its own minimum, of As_Si–Si_C(0) | of As_Si–Si_C(-1). Brackets mark a point that the curve leaves out, as one charge's electrons are changing their state there or before it, and a dash one that wasn't obtained.", "points": ["-3.18 | -5.37 | (2.597) | –", "-2.61 | -4.41 | (1.431) | –", "-2.22 | -3.75 | (0.832) | –", "-0.63 | -1.06 | 0.076 | (0.467)", "0.00 | 0.00 | 0.000 | 0.298", "0.25 | 0.42 | 0.021 | 0.190", "0.50 | 0.84 | 0.091 | 0.094", "0.75 | 1.27 | 0.212 | 0.025", "1.00 | 1.69 | 0.388 | 0.000", "1.60 | 2.70 | 1.023 | 0.170", "2.11 | 3.56 | 1.803 | 0.611", "2.66 | 4.49 | 2.878 | 1.398", "3.25 | 5.49 | 4.309 | 2.589"]}, "host_crystal": {"primitive_cell_Å": ["3.0779 0.0000 0.0000", "-1.5390 2.6655 0.0000", "0.0000 0.0000 10.0772"], "supercell_matrix": [[0, 4, 0], [2, -1, -1], [-5, -2, 0]], "nearest_image_Å": 12.3, "means_over_directions_in_r²SCAN": {"optical_permittivity": 6.64, "static_permittivity": 10.0, "mean_longitudinal_optical_phonon_meV": 121}, "masses_of_one_band_and_valley_in_HSE06": {"electron": {"density_of_states": 0.35, "harmonic_mean": 0.34}, "hole": {"density_of_states": 1.6, "harmonic_mean": 0.68}}}, "notes_on_the_results": {"notes_with_values_in_HSE06_unless_they_name_another_method": ["As_Si–Si_C(0) is never the lowest charge (a negative U), by at least 0.05 eV: +1 and -1 are equal at 3.13 eV from the valence band's edge, though their lowest states and its own aren't all on one kind of site.", "In r²SCAN the level lies outside the gap, so one of the two charges would give up its carrier to a band."]}, "run_times": ["HSE06 relaxation and search for lower electronic states in our DFT code, 3 runs (160 atoms): 23 to 28 s each on one H100.", "HSE06 in our DFT code: both charges' relaxations, the points of both curves, and the searches for lower electronic states (160 atoms): 164 s on one H100.", "HSE06 relaxation of the perfect supercell, and band edges in the primitive cell, in our DFT code (160 atoms): 12 s on one H200.", "HSE06 electron–phonon couplings with the band edges in our DFT code (160 atoms): 109 s on one H100.", "DD-r²SCAN in our DFT code: both charges' relaxations, the points of both curves, and the searches for lower electronic states (160 atoms): 242 s on one H100.", "DD-r²SCAN relaxation of the perfect supercell, and band edges in the primitive cell, in our DFT code (160 atoms): 15 s on one H100.", "HISS in our DFT code: both charges' relaxations, the points of both curves, and the searches for lower electronic states (160 atoms): 200 s on one H100.", "HISS relaxation of the perfect supercell, and band edges in the primitive cell, in our DFT code (160 atoms): 33 s on one H200.", "r²SCAN in our DFT code: both charges' relaxations, the points of both curves, and the searches for lower electronic states (160 atoms): 791 s on 32 vCPUs (Intel Xeon 6975P-C).", "r²SCAN relaxation of the perfect supercell, and band edges in the primitive cell, in our DFT code (160 atoms): 17 s on 32 vCPUs (AMD EPYC)."]}